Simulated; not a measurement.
{"formula": "BiScMoO6", "space_group": "P-31c", "property": "surface energy and band edges", "of": {"face": "(0 0 0 1)", "termination": "half a plane of Bi, with 3 O at 1.36 Å beneath it as cut"}, "method": {"name": "r²SCAN on a slab, with HSE06 for the band edges that are marked so", "program": "dft", "known_error": "In our tests on ten faces, ionisation energies were on average 0.4 eV off in HSE06 and 0.8 in r²SCAN, and up to 1.1 and 1.7 too low (MgO), and seven faces' affinities 0.3 and 0.4 eV off on average, and up to 0.9 and 1.2; the surface energy is untested."}, "notes": ["The cut leaves half of one plane on each side, and a face that ends in a whole plane can have very different values.", "The cut breaks 12.3 Bi–O (2.37 Å) bonds per nm², for the two new faces together.", "The slab is bare and stoichiometric. A learned potential (PET-OMat) chose its cut and starting positions, from which r²SCAN relaxed it, with its middle held. A reconstruction may have been missed.", "The remaining notes are on the crystal's structure and ground state.", "With spin–orbit coupling a gap in r²SCAN is usually too narrow, so it needn't be nearer the real one than the gap without."], "caution": "Some of these results are doubtful; see the notes after them.", "structure": {"cell": {"a": 5.303, "c": 9.745}, "sites": [["Bi", "2b", 0, 0, 0], ["Sc", "2c", "1/3", "2/3", 0.25], ["Mo", "2d", "2/3", "1/3", 0.25], ["O", "12i", 0.0238, 0.3769, 0.6398]], "relaxed_in": "r²SCAN", "starting_structure": "a calculated one from the Alexandria database", "slab": {"atoms": 108, "thickness_A": 29.2, "surface_cell": {"a": 5.3, "b": 9.19, "gamma": 90.0}}}, "values": {"surface_energy_J_per_m2": 0.29, "ionisation_energy_eV": 4.96, "electron_affinity_eV": 3.9, "ionisation_energy_hse06_eV": 5.34, "electron_affinity_hse06_eV": 3.66, "gap_at_face_eV": 1.05, "tensile_surface_stress_averaged_over_directions_N_per_m": -1.4, "outer_atoms_move_out_from_slab_middle_A": {"Bi": -0.33}}, "ground_state": {"method": "r²SCAN", "program": "dft", "energy_above_hull_meV_per_atom": 75, "magnetic_order": "none"}, "notes_on_the_results": {"notes": ["The surface energy isn't converged with thickness: a thinner slab gives 0.37 J/m².", "Relaxed in a learned potential, the crystal itself gains a little by distorting, which may have lowered this surface energy by up to 0.02 J/m².", "The surface stress isn't converged with thickness: a thinner slab gives -0.8 N/m.", "The values leave out spin–orbit coupling, which takes the crystal's gap from 1.05 to 0.94 eV, and can move both band edges.", "The remaining notes are on the crystal's structure and ground state.", "At its size, the gap in r²SCAN is typically 20 to 40% too narrow, by our tests, and can be under half the real one."]}, "run_times": {"this_property": ["The learned potential PET-OMat, first guess at the structure, which DFT may not use (18 atoms): 8 s on 4 vCPUs (Intel Xeon).", "The learned potential PET-OMat, screening and relaxations of candidate slabs, 4 runs (at most 128 atoms): from 1.7 min (1 face) to 11 min (14 faces) on 16 vCPUs (AMD EPYC), summing to 21 min.", "r²SCAN relaxation in a fixed cell, 6 runs (cell with vacuum): from 47 s (72 atoms, 8 k-points, 7 steps) to 3.0 min (162 atoms, 4 k-points, 11 steps) on 16 vCPUs, summing to 10 min.", "r²SCAN single point, 14 runs: from 10 s (36 atoms, 36 k-points) to 6.5 min (90 atoms, 55 k-points, cell with vacuum) on 16 vCPUs, summing to 15 min.", "r²SCAN single point, 2 runs (18 atoms): 11 s (64 k-points) and 14 s (48 k-points) on 4 vCPUs (Intel Xeon).", "r²SCAN single point with band energies, 3 runs (cell with vacuum): from 1.9 min (108 atoms, 12 k-points, bands at 22 k-points) to 8.7 min (162 atoms, 6 k-points, bands at 12 k-points) on 16 vCPUs, summing to 13 min.", "r²SCAN single point with band energies, 2 runs (18 atoms, bands at 1 k-point): 7 s (48 k-points) and 8 s (75 k-points) on 4 vCPUs (Intel Xeon).", "HSE06 single point with band energies (18 atoms, 75 k-points, bands at 1 k-point): 27 s on 16 vCPUs (AMD EPYC).", "HSE06 single point, 3 runs (cell with vacuum): from 2.4 min (108 atoms, 2 k-points) to 3.0 min (72 atoms, 6 k-points) on 16 vCPUs, summing to 8.3 min.", "Together these used 18 vCPU-hours.", "These runs were for 4 cuts of its faces together."]}}